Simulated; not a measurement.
{"formula": "SbSeI", "space_group": "Pnma", "property": "the electronic and static permittivities, Born charges and optical vibrations at Γ", "method": {"name": "the dielectric response, starting from the crystal as relaxed in r²SCAN+rVV10", "program": "our DFT code", "run_in": "r²SCAN+rVV10", "as_run": ["Our DFT code calculated the response to a field by perturbation theory in r²SCAN, and the vibrations at Γ from displacements in r²SCAN+rVV10, for the relaxed crystal."], "by_quantity": ["birefringence: r²SCAN, of the electrons alone, at long wavelengths; in size", "electronic permittivity: r²SCAN", "refractive index: r²SCAN, of the electrons alone, at long wavelengths"], "in_general": "Perturbation theory gives the electronic permittivity and, except in most magnets, the Born charges. Where it can't take the ground state's functional, another stands in. Harmonic vibrations give the ions' part. Against measurements, r²SCAN's electronic permittivity was typically 5% off (HSE06's 2%), at worst 31% high or 66% low, and the top frequency 3%. Across 120 crystals, r²SCAN's static permittivity was typically 4% off below 20, and 21% above. Our DFT code gives the electrons' response and force constants. A repeat uses VASP. Our own scripts take slopes where runs give only forces or Berry phases, impose symmetry and sum rules, find the modes, and apply Gonze and Lee's formulas."}, "notes": ["Our DFT code calculated the response to a field by perturbation theory in r²SCAN, and the vibrations at Γ from displacements in r²SCAN+rVV10, for the relaxed crystal."], "values": {"electronic_permittivity": "9.77 (in r²SCAN)", "static_permittivity": 62.3, "refractive_index": "3.126 (in r²SCAN)", "birefringence": "0.914 (in r²SCAN)", "lowest_optical_vibration_at_Γ_in_cm⁻¹": 24, "highest_vibration_at_Γ_without_the_longitudinal_shift_in_cm⁻¹": 219, "highest_vibration_at_Γ_with_the_longitudinal_shift_in_cm⁻¹": 223}, "structure": {"cell": {"a": 8.833, "b": 4.14, "c": 10.506}, "sites": [["Sb", "4c", 0.1151, 0.25, 0.1293], ["Se", "4c", 0.3355, 0.25, 0.4539], ["I", "4c", 0.0158, 0.25, 0.6744]], "relaxed_in": "r²SCAN+rVV10", "starting_structure": "a measured one from the Crystallography Open Database"}, "notes_on_the_results": {"notes": ["Electronic permittivity ε∞, with the ions held: 7.12 along a, 12.84 along b and 9.36 along c, with a mean of 9.77. Well below the gap and above the vibrations, the mean gives a refractive index of 3.126, and the birefringence is 0.914.", "Born charges in e, as means over directions: Sb +4.09 (principal values +1.83, +3.73 and +6.72), Se −1.83 (principal values −3.42, −1.58 and −0.50), I −2.26 (principal values −3.30, −2.73 and −0.75).", "Static permittivity, with the ions free and the cell held: 9.37 along a, 159 along b and 18.4 along c, with a mean of 62.3. Of the 52.5 that the ions add to the mean, 47.1 comes from the vibration at 40 cm⁻¹ (kinetic energy 54% Sb and 45% I). The lowest vibration that adds 0.1 or more is at 32 cm⁻¹ (47% I, 32% Sb and 21% Se), and adds 0.16. The polar vibrations' mean frequency, weighted by what each adds and taken over inverse squares, is 42 cm⁻¹.", "Optical vibrations at Γ, without the longitudinal shift, run from 24 to 219 cm⁻¹, and number 33. The lowest one's kinetic energy is 68% Sb, 19% Se and 13% I, and the highest one's 60% Se and 40% Sb. With the field that a long polar wave brings, the highest frequency in any direction is 223 cm⁻¹."]}, "run_times": {"this_calculation": ["Our DFT code, r²SCAN+rVV10 finite-difference Γ-point phonons with their ground state (12 atoms, 40 k-points): 3.6 min on 16 vCPUs (AMD EPYC).", "Our DFT code, r²SCAN DFPT permittivity and Born charges with their ground state (12 atoms, 40 k-points, further k-points of its own for the field's response): 53 s on 16 vCPUs (AMD EPYC).", "Together these used 72 vCPU-minutes."]}}